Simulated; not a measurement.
{"formula": "Ca2CoO4", "space_group": "P2_1/c", "property": "Bader charges", "method": {"name": "r²SCAN+U (U = 2.3 eV on Co), with Bader's analysis of the density", "program": "our DFT code", "known_error": "In our tests on over 100 crystals, our DFT code's and VASP's mean charges of an element differed by 0.01 e in the median, and by about 0.3 e at most, in perchlorates, where our DFT code's match a calculation with all the electrons."}, "notes": ["Sites are numbered by element in the order of the structure's list, and are given only where an element's atoms differ by 0.05 e or more.", "A Bader charge is not an oxidation state: in a salt it's usually smaller, and in an alloy it also counts how the atoms share the space.", "Our own script averages the atoms' charges, and gives any maximum of the density on a bond between two like atoms of a non-metal or metalloid to those atoms.", "The remaining notes are on the crystal's structure and ground state.", "In our tests on oxides, the gap in r²SCAN with a U missed measured ones by 0.5 eV on average, and was about as often too wide as too narrow.", "r²SCAN+U can choose the wrong magnetic order, or give one to a crystal that really has none."], "caution": "The crystal's structure or ground state is in some doubt; see the notes after the results.", "structure": {"cell": {"a": 5.667, "b": 6.899, "c": 10.365, "beta": 115.63}, "sites": [["Ca", "4e", 0.0041, -0.0021, 0.2992], ["Ca", "4e", 0.2835, 0.6467, 0.564], ["Co", "4e", 0.3597, 0.2185, 0.5832], ["O", "4e", 0.1344, 0.1547, 0.1351], ["O", "4e", 0.2603, 0.5246, 0.0522], ["O", "4e", 0.2932, 0.1562, 0.9187], ["O", "4e", 0.3026, 0.7403, 0.7928]], "relaxed_in": "r²SCAN+U (U = 2.3 eV on Co)", "starting_structure": "a guess, made by putting other elements into another crystal's structure, and relaxing or resizing it with learned potentials"}, "values": {"mean_charges_e": {"Ca": 1.6, "Co": 1.68, "O": -1.22}, "charges_of_unlike_sites_e": {"O1": -1.24, "O2": -1.17, "O3": -1.23, "O4": -1.24}, "mean_basin_volumes_Å3": {"Ca": 11.8, "Co": 8.8, "O": 14.7}}, "ground_state": {"method": "r²SCAN+U", "program": "our DFT code", "energy_above_hull_meV_per_atom": 69, "magnetic_order": "antiferromagnetic"}, "notes_on_the_results": {"notes": ["The remaining notes are on the crystal's structure and ground state.", "Another structure of this formula, one built by analogy with a form of Ca₂MnO₄, in space group I4_1/acd, lies 19 meV per atom below the crystal.", "A non-collinear magnetic order, of which none was calculated, is likely to be lower."]}, "run_times": {"this_property": ["Our DFT code, r²SCAN+U single point with Bader charges (56 atoms, 60 k-points, spin-polarised): 86 s on 16 vCPUs (AMD EPYC)."]}}